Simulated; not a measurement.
{"guest": "Cl", "face": "Cu(100)", "about": "Cl on the face and between the atoms under it. That bears on whether it gathers at the face of a growing film of Cu, or is buried in it.", "coverage": "1 Cl atom in the cell, or 1.7 on each nm²", "method": "Plane-wave PAW DFT in VASP 6.6.1, with its usual datasets at 450 eV. rev-vdW-DF2 made the structures, from the proposals of the learned potential PET-MAD. RPBE, BEEF-vdW and r²SCAN+rVV10 are single points on those, with all lengths scaled to each one's own lattice. The face is an ideal one, in a small cell with no other defect, and energies are electronic unless they say otherwise. The slab is Cu63, 10.8 Å thick with its lowest 18 atoms held, in a cell of 0.59 nm² by 24.3 Å. Its k-mesh is 3×3 for structures and 7×7 for energies, which are extrapolated from a Gaussian smearing of 0.2 eV, and have a dipole correction. The slab's runs have no spin, and each state was tested for a magnet from one start in rev-vdW-DF2. Against rev-vdW-DF2's, lengths are +2.0% in RPBE, +1.6% in BEEF-vdW, -1.0% in r²SCAN+rVV10. A depth is measured from the surface that a ball of radius 4 Å traces as it rolls over the film's nuclei. An atom is on the face where that is negative, shallow down to 2.15 Å, and deep from there to 4.3 Å.", "search": "PET-MAD relaxed 39 starts of the atom, on the face and under it, and found 4 minima that leave the other atoms on their sites. DFT relaxed the lowest few of each zone, and also started in up to three shallow holes where PET-MAD has no minimum. A zone's state is the lowest that ended there. Any structure in which whole planes of the film had slid was set aside, even if lower, since these values are for the unfaulted film. PET-MAD then tried 27 bands between near minima, and 48 pushes of the atom. A top is the highest saddle that DFT converged on the lowest route that was found between two states, and was followed down on both sides. A route may begin at any site on the face whose depth is less than −0.8 Å, since moves along the face are taken to be easier. A lower state or route may exist, and a hop this near the face needn't have the bulk's barrier. Last, as a test, each buried state with a film atom over 0.6 Å off its clean site was shaken at random, by about 0.08 Å an atom, and relaxed again. One such shake can miss an unstable state.", "known_errors": ["Our check against measurements, mostly quoted ones, had only lone atoms in pure metals, with no halogen and only two on a lattice site. It added the interstitials' zero-point energies. For the deepest H's energy against the enthalpy of solution in the bulk, in 14 cases (H), rev-vdW-DF2 was off by a mean 0.11 eV (24% of their mean size), and by 21% in the changes between them, which met our mark. The first figure is 42% in RPBE, 52% in BEEF-vdW and 23% in r²SCAN+rVV10. For the face's state against the deepest, beside the enthalpy of segregation, in 15 cases (C, S, Si and H), rev-vdW-DF2 was off by a mean 0.29 eV (23% of their mean size), and by 56% in the changes between them, which missed our mark. The first figure is 25% in RPBE, 25% in BEEF-vdW and 30% in r²SCAN+rVV10. Those on a lattice site were off by 0.70 eV (50%) and 0.75 eV (79%), against measurements that we had marked beforehand as weak.", "For the barriers against measured ones, most of which are of diffusion in the bulk and were set beside the inner hop's, in 15 cases (C, H, N and O), rev-vdW-DF2 was off by a mean 0.24 eV (18% of their mean size), and by 34% in the changes between them, which missed our mark. The first figure is 17% in RPBE, 19% in BEEF-vdW and 19% in r²SCAN+rVV10.", "In random samples, the differences between a case's states and tops moved by a mean 0.01 eV (1% of their mean size) and at most 0.10 eV, in 174 cases, with two more k-points each way in rev-vdW-DF2. Lone atoms' formation energies then moved by a mean 0.01 eV (1% of their mean size) and at most 0.14 eV, in 171 cases. The Bader charges' grid wasn't tested.", "Our DFT code, a second code with its own datasets, differed on the energies between states and tops by a mean 0.02 eV (1% of their mean size) and at most 0.14 eV, in 122 cases, and in r²SCAN+rVV10 by a mean 0.02 eV (1% of their mean size) and at most 0.15 eV, in 122 cases. It didn't repeat the formation energies.", "On lattice sites, a larger slab moved those differences in rev-vdW-DF2 by a mean 0.11 eV (13% of their mean size) and at most 0.53 eV, in 18 cases, and the formation energies by a mean 0.09 eV (5% of their mean size) and at most 0.59 eV, in 20 cases.", "Between the atoms, a larger slab moved those differences in rev-vdW-DF2 by a mean 0.08 eV (4% of their mean size) and at most 0.37 eV, in 9 cases, and the formation energies by a mean 0.05 eV (4% of their mean size) and at most 0.20 eV, in 9 cases.", "With three times the starts, on the same potential, 1 of 119 states and 1 of 15 tops were new or over 0.05 eV lower."], "states": {"on the face": {"formation_energy_eV": {"from": "HCl less ½ H2, in the gas", "rev-vdW-DF2": -1.29, "RPBE": -0.83, "BEEF-vdW": -1.08, "r²SCAN+rVV10": -1.51, "range": "0.68 eV, 58% of their mean size", "signs": "agree"}, "in_rev-vdW-DF2": {"depth_Å": -2.09, "height_over_the_clean_face's_outermost_atoms_Å": 1.69, "nearest_neighbours_Å": {"Cu": [2.47, 2.47, 2.47, 2.47]}, "bader_charge_e": -0.52, "largest_move_of_a_film_atom_Å": 0.06, "strain_energy_of_the_film_without_its_guests_on_the_structures_mesh_eV": 0.05, "wavenumbers_cm-1": "39 74 186", "it_and_its_neighbours_Å": "Cl 0.00 0.00 1.69; Cu 1.30 -1.30 0.05; Cu 1.30 1.31 0.04; Cu -1.31 -1.30 0.04; Cu -1.31 1.31 0.04"}}, "shallow": "No minimum was found that leaves the other atoms on their sites. DFT's starts there ended 2 on the face and 1 with one of the film's atoms moved by over 1.5 Å.", "deep": {"formation_energy_eV": {"from": "HCl less ½ H2, in the gas", "rev-vdW-DF2": 4.34, "RPBE": 4.6, "BEEF-vdW": 4.24, "r²SCAN+rVV10": 4.79, "range": "0.55 eV, 12% of their mean size", "signs": "agree"}, "energy_over_that_on_the_face_eV": {"rev-vdW-DF2": 5.63, "RPBE": 5.43, "BEEF-vdW": 5.32, "r²SCAN+rVV10": 6.3, "range": "0.98 eV, 17% of their mean size", "signs": "agree"}, "in_rev-vdW-DF2": {"depth_Å": 3.78, "height_over_the_clean_face's_outermost_atoms_Å": -3.87, "nearest_neighbours_Å": {"Cu": [2.11, 2.21, 2.21, 2.22, 2.22, 2.57]}, "bader_charge_e": -0.59, "largest_move_of_a_film_atom_Å": 0.62, "strain_energy_of_the_film_without_its_guests_on_the_structures_mesh_eV": 3.01, "wavenumbers_cm-1": "257 259 310", "it_and_its_neighbours_Å": "Cl 0.00 0.00 -3.87; Cu -0.07 -0.01 -5.98; Cu 1.46 1.49 -3.14; Cu 1.46 -1.49 -3.15; Cu -1.51 1.47 -3.17; Cu -1.51 -1.48 -3.18; Cu -0.03 0.00 -1.30"}}}, "barriers": {"rates": "By transition-state theory for one atom, at kT/h over the highest in free energy of the top and the two states, with no tunnelling or count of equivalent paths. Only that atom vibrates, harmonically and as in rev-vdW-DF2, with modes under 50 cm⁻¹ raised to that. At a top it has the two modes across its own motion.", "°C": [200, 300, 400], "from the face to the deep state": {"route": "PET-MAD's route has 3 saddles, of which DFT tried the highest 1. DFT tried the tops of 2 routes.", "inward": {"barrier_eV": {"rev-vdW-DF2": 5.72, "RPBE": 5.51, "BEEF-vdW": 5.4, "r²SCAN+rVV10": 6.4, "range": "1.00 eV, 17% of their mean size"}, "rev-vdW-DF2_zero_point_change_to_the_top_eV": 0.02, "rev-vdW-DF2_prefactor_at_300_°C_per_s": "3.1e+11", "log10_rate_constant_per_s": {"rev-vdW-DF2": [-49.6, -38.9, -31.5], "RPBE": [-47.4, -37.1, -29.9], "BEEF-vdW": [-46.2, -36.2, -29.1], "r²SCAN+rVV10": [-56.9, -45.0, -36.6], "range": [10.7, 8.8, 7.5]}}, "outward": {"barrier_eV": {"rev-vdW-DF2": 0.09, "RPBE": 0.08, "BEEF-vdW": 0.08, "r²SCAN+rVV10": 0.1, "range": "0.02 eV, of values near zero"}, "rev-vdW-DF2_zero_point_change_to_the_top_eV": -0.01, "rev-vdW-DF2_prefactor_at_300_°C_per_s": "5.1e+12", "log10_rate_constant_per_s": {"rev-vdW-DF2": [11.9, 12.1, 12.2], "RPBE": [12.0, 12.1, 12.2], "BEEF-vdW": [11.9, 12.1, 12.2], "r²SCAN+rVV10": [11.7, 11.9, 12.0], "range": [0.3, 0.2, 0.2]}}, "top_in_rev-vdW-DF2": {"depth_Å": 3.28, "height_over_the_clean_face's_outermost_atoms_Å": -3.39, "nearest_neighbours_Å": {"Cu": [2.17, 2.17, 2.17, 2.17, 2.25, 2.29]}, "bader_charge_e": -0.6, "largest_move_of_a_film_atom_Å": 0.65, "strain_energy_of_the_film_without_its_guests_on_the_structures_mesh_eV": 2.8, "wavenumbers_cm-1": "307 309", "it_and_its_neighbours_Å": "Cl 0.00 0.00 -3.39; Cu -1.53 1.53 -3.36; Cu -1.52 -1.55 -3.37; Cu 1.55 1.52 -3.38; Cu 1.54 -1.54 -3.39; Cu 0.04 -0.03 -5.64; Cu 0.00 -0.01 -1.10"}, "minima_on_its_two_sides_in_rev-vdW-DF2": {"outer": {"is": "with one of the film's atoms moved by over 1.5 Å", "depth_Å": 1.54, "eV_against_the_top_on_the_structures_mesh": -1.55}, "inner": {"is": "deep", "depth_Å": 3.79, "eV_against_the_top_on_the_structures_mesh": -0.12}}}}, "doubts": ["Some of these results are doubtful; see the notes after them."], "notes_on_the_results": {"doubts": ["The deep state isn't the lowest that was found. A structure with one of the film's atoms moved by over 1.5 Å lies 1.82 eV lower, in rev-vdW-DF2 on the structures' mesh, and such structures weren't sought for themselves.", "The top before the deep state may be too high, as another route couldn't be settled in DFT. Its proposed saddle didn't converge."]}, "run_times": ["rev-vdW-DF2 single points on a crystal at several volumes in VASP (1 atoms): 406 s on 16 vCPUs (AMD EPYC).", "RPBE single points on a crystal at several volumes in VASP (1 atoms): 24 s on 16 vCPUs (AMD EPYC).", "BEEF-vdW single points on a crystal at several volumes in VASP (1 atoms): 333 s on 16 vCPUs (AMD EPYC).", "r²SCAN+rVV10 single points on a crystal at several volumes in VASP (1 atoms): 81 s on 16 vCPUs (AMD EPYC).", "a search with the learned potential PET-MAD, 5 runs (63 to 64 atoms): 32 to 2,352 s each on 16 vCPUs (AMD EPYC, Intel Xeon).", "rev-vdW-DF2 relaxation of a slab in VASP, with the learned potential PET-MAD choosing the steps, 10 runs (63 to 64 atoms): 340 to 5,204 s each on 16 vCPUs (AMD EPYC).", "rev-vdW-DF2 single point on a slab in VASP, with Bader's charges by critic2, 4 runs (63 to 64 atoms): 1,286 to 1,874 s each on 16 vCPUs (AMD EPYC, Intel Xeon).", "RPBE, BEEF-vdW and r²SCAN+rVV10 single points on a slab in VASP, 4 runs (63 to 64 atoms): 5,125 to 9,698 s each on 16 vCPUs (AMD EPYC).", "rev-vdW-DF2 test for spin in VASP (63 atoms): 1,705 s on 16 vCPUs (AMD EPYC).", "rev-vdW-DF2 test for spin, force constants of a guest, and single point without it in VASP, 3 runs (64 atoms): 1,320 to 2,499 s each on 16 vCPUs (AMD EPYC, Intel Xeon).", "rev-vdW-DF2 search for a saddle in VASP, with the learned potential PET-MAD choosing the steps, 3 runs (64 atoms): 1,303 to 3,087 s each on 16 vCPUs (AMD EPYC, Intel Xeon).", "rev-vdW-DF2 relaxations from a saddle's two sides in VASP, with the learned potential PET-MAD choosing the steps (64 atoms): 3,810 s on 16 vCPUs (AMD EPYC).", "rev-vdW-DF2 relaxation of a molecule, and its single points in four functionals, in VASP, 2 runs (2 atoms): 132 to 182 s each on 16 vCPUs (AMD EPYC)."]}